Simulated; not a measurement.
{"compound": "W(NtBu)2(py)2Cl2", "formula": "C18H28Cl2N4W", "g_per_mol": 555.2, "ligands_with_charges_guessed_from_their_bond_lengths": {"NtBu": "CC(C)(C)[N-2], bound by 1 N", "py": "c1ccncc1, bound by 1 N", "Cl": "[Cl-], bound by 1 Cl"}, "crystal": "The start is a measured structure (at 102 K, Rische et al., 2006, doi:10.1021/ic0512431; COD 4340284). As it's used here, it's in Pna2_1 and is made of molecules, with 4 C18H28Cl2N4W in a primitive cell.", "method": "Plane-wave PAW DFT in VASP 6.6.1, at 520 eV, without spin–orbit coupling. rev-vdW-DF2 relaxed the crystal, with its cell and in its starting symmetry unless a mode at Γ proved clearly unstable, and the free molecule. r²SCAN-D4, r²SCAN+rVV10 and, in all but the dearest crystals, PBE0-D4 are single points on those structures. The compound is taken to stay this crystal and to evaporate whole: melting, other crystal forms, the loss of a ligand and decomposition weren't calculated, so a value doesn't show that it can be sublimed. Each molecule is in a cube that keeps it over 9 Å from its images, with a dipole correction. The crystal's k-mesh is 2×1×1 for its energies, in a primitive cell of 8.9×14.8×16.3 Å, and repeats over at least 10.5 Å for its relaxation. PBE0's exact exchange is cut off at 7 Å in both phases. No larger or smaller molecule was tried in the vapour. Its vibrations weren't calculated, so it has no vapour pressure, and the crystal's stability is untested.", "known_errors": ["In a check against measurements, rev-vdW-DF2 met our marks for enthalpies and temperatures, but missed our mark for changes between like compounds. They're mostly halides, carbonyls, cyclopentadienyls and β-diketonates, with no amide or alkoxide. Some vibrations, single points and gases' shapes were redone after its first scores.", "On 69 measured crystals the enthalpy's mean error was 13% in rev-vdW-DF2, 13% in r²SCAN-D4, 19% in r²SCAN+rVV10 and 11% in PBE0-D4, with biases of +8%, +3%, +17% and +3%. Part of that is the measurements', as two of one compound differ by 13% on average, in the 39 that have several. In rev-vdW-DF2 the change between 92 like pairs was off by 14 kJ/mol (81% of its mean size), with the right sign in 40 of the 53 changes of 10 kJ/mol or more.", "On 29, the kelvins at which a measured pressure is reached were off by 8%, 12%, 8% and 12%, in that order of methods, and the pressures by a mean 1.0, 1.6, 1.0 and 1.7 powers of ten. For the 16 metal-organics, hypothetical packings included, log10 of the calculated pressure over the measured one averaged +1.2, +1.9, +0.1 and +2.4, and 9 M(acac)3's entropies of sublimation were 12 to 20% too high, which r²SCAN+rVV10's high enthalpies offset.", "Hypothetical packings were off by 24% in 25 enthalpies and 15% in 6 temperatures, in rev-vdW-DF2. The worst temperature, ZrBr4's, was off by -44%.", "A second DFT program, our DFT code, repeated 44 early crystals' static energies on the same structures. It differed by a mean 1.5% in r²SCAN+rVV10, but was always lower in rev-vdW-DF2: by 4 to 7% for compounds with carbon, and by up to 18% for halides.", "In small crystals, 680 eV (six tested) or finer grids (five) moved the static energies by 0.6% at most. Another 3 Å on the least vacuum and the mesh's least repeat (eleven) moved them by up to 0.3%, or 2% in SbI3. A larger cell for the vibrations moved six crystals' entropies by up to 1.6%, and their lowest optical modes by up to 7%, but in 39 whose first cell had forces of over 0.04 eV/Å it moved the entropy by up to 6%, and in 17 of those a low mode by 10 to 58%. ", "For a random 30 early molecules of over 35 atoms, a longer search of the gas's shapes, from another seed, gained at most 0.6 kJ/mol (0.3% of the static energy). "], "spin": {"net_unpaired_electrons": "0", "about": "The lowest that was found in r²SCAN, for the molecule in its starting shape. It's held in both phases, with the crystal's molecules parallel.", "others_in_kJ_per_mol_above_it": {"2": 250}}, "sublimation": [{"change": "W(NtBu)2(py)2Cl2, crystal → W(NtBu)2(py)2Cl2, gas", "static_energy_kJ_per_mol": {"rev-vdW-DF2": 155.4, "r²SCAN-D4": 142.6, "r²SCAN+rVV10": 159.3, "PBE0-D4": 143.5, "range": "16.7 kJ/mol, 11% of their mean size"}, "enthalpy_at_298_K_kJ_per_mol_guessed_as_2RT_less": {"rev-vdW-DF2": 150.5, "r²SCAN-D4": 137.7, "r²SCAN+rVV10": 154.3, "PBE0-D4": 138.6, "range": "16.6 kJ/mol, 11% of their mean size"}}], "parts_of_the_first_static_energy_kJ_per_mol": {"parting_the_rigid_molecules_in_rev-vdW-DF2": 164.4, "their_relaxing_in_the_gas_in_rev-vdW-DF2": -8.9, "the_D4_term_of_r²SCAN-D4": 87.7, "the_D4_term_of_PBE0-D4": 142.1}, "in_rev-vdW-DF2": {"mean_bonds_Å": {"measured": {"W–Cl": 2.417, "W–N": 2.08}, "relaxed_crystal": {"W–Cl": 2.425, "W–N": 2.095}, "gas": {"W–Cl": 2.403, "W–N": 2.11}}, "crystal": {"density_g_per_cm3": 1.715, "short_contacts_between_molecules_Å": {"Cl···H": 2.61, "C···H": 2.7, "H···H": 2.15}, "space_group": "Pna2_1", "hall_symbol": "P 2c -2n", "cell_Å_and_degrees": [16.303, 8.897, 14.827, 90.0, 90.0, 90.0], "fractional_sites": "W 0.8811 0.6085 0.7524; Cl 0.8028 0.7003 0.8798; Cl 0.9350 0.4352 0.6405; N 0.8509 0.7494 0.6742; N 0.9785 0.6580 0.7953; N 0.8884 0.3858 0.8476; N 0.7577 0.4714 0.7204; C 0.9095 0.1410 0.9629; C 0.6183 0.3013 0.6784; C 0.8818 0.1196 0.8748; C 0.9261 0.2867 0.9924; C 0.6374 0.3363 0.7677; C 0.6699 0.3550 0.6105; C 0.8730 0.2447 0.8192; C 0.9140 0.4057 0.9331; C 0.7077 0.4196 0.7858; C 0.7379 0.4412 0.6339; C 0.8518 0.8238 0.5185; C 0.7781 0.9783 0.6349; C 0.9327 0.9697 0.6345; C 0.1101 0.7436 0.7408; C 0.0562 0.8195 0.8945; C 0.1015 0.5536 0.8649; C 0.8538 0.8793 0.6170; C 0.0604 0.6937 0.8236; H 0.9186 0.0451 0.0077; H 0.5644 0.2330 0.6625; H 0.8675 0.0071 0.8495; H 0.9490 0.3098 0.0601; H 0.5987 0.2987 0.8234; H 0.6588 0.3286 0.5396; H 0.8538 0.2333 0.7490; H 0.9251 0.5216 0.9538; H 0.7254 0.4476 0.8547; H 0.7795 0.4858 0.5828; H 0.9022 0.7443 0.5058; H 0.8583 0.9202 0.4725; H 0.7932 0.7664 0.5042; H 0.7216 0.9174 0.6170; H 0.7741 0.0098 0.7067; H 0.7813 0.0816 0.5939; H 0.9369 0.0020 0.7060; H 0.9868 0.9009 0.6187; H 0.9341 0.0728 0.5932; H 0.1075 0.6543 0.6895; H 0.1747 0.7620 0.7591; H 0.0848 0.8477 0.7119; H 0.0299 0.9227 0.8653; H 0.1185 0.8437 0.9195; H 0.0179 0.7844 0.9522; H 0.0706 0.5184 0.9274; H 0.1662 0.5786 0.8809; H 0.0998 0.4604 0.8161"}, "gas": {"W(NtBu)2(py)2Cl2": {"search": "The learned potential OrbMol-v2 relaxed 32 shaken starts, with any groups turned, and no other isomer tried. DFT relaxed the shape that it has in the crystal's start, and the potential's lowest. They ended within 0.3 kJ/mol.", "ligand_atoms_at_bonding_distance": "W has 2 Cl and 4 N", "dipole_D": 5.16, "structure_Å": "W 0.000 -0.327 0.083; Cl -0.722 -0.397 -2.207; Cl 0.722 0.702 2.130; N -1.349 -1.241 0.767; N 1.351 -1.455 -0.085; N 1.444 1.429 -0.840; N -1.446 1.655 0.060; C 3.252 3.259 -1.928; C -3.257 3.779 0.147; C 2.502 3.585 -0.800; C 3.082 1.999 -2.501; C -2.507 3.531 -1.000; C -3.086 2.944 1.250; C 1.614 2.642 -0.286; C 2.169 1.117 -1.931; C -1.618 2.458 -1.005; C -2.171 1.898 1.167; C -2.664 -3.145 0.109; C -1.475 -3.082 2.343; C -3.455 -1.581 1.921; C 2.669 -2.815 1.399; C 1.480 -3.824 -0.596; C 3.458 -2.300 -0.939; C -2.223 -2.253 1.284; C 2.227 -2.589 -0.059; H 3.960 3.974 -2.352; H -3.966 4.609 0.181; H 2.600 4.555 -0.312; H 3.647 1.694 -3.383; H -2.606 4.152 -1.891; H -3.651 3.095 2.171; H 1.027 2.842 0.611; H 1.992 0.126 -2.349; H -1.030 2.208 -1.889; H -1.993 1.225 2.007; H -3.170 -2.542 -0.660; H -3.357 -3.926 0.463; H -1.791 -3.627 -0.356; H -2.142 -3.845 2.777; H -0.609 -3.589 1.893; H -1.111 -2.429 3.151; H -3.149 -0.944 2.765; H -3.974 -0.956 1.179; H -4.160 -2.339 2.298; H 3.173 -1.918 1.789; H 3.363 -3.669 1.459; H 1.796 -3.019 2.037; H 0.615 -4.056 0.041; H 2.148 -4.700 -0.615; H 1.115 -3.634 -1.617; H 3.152 -2.141 -1.985; H 4.164 -3.145 -0.910; H 3.975 -1.396 -0.584"}}}, "run_times": ["r²SCAN single point on a molecule, to choose its spin, in VASP, 2 runs (53 atoms): 58 to 127 s each on 16 vCPUs (AMD EPYC).", "rev-vdW-DF2 relaxation of a crystal and its cell in VASP (212 atoms): 1,967 s on 32 vCPUs (AMD EPYC).", "single points on a crystal, up to r²SCAN+rVV10, in VASP (212 atoms): 655 s on 32 vCPUs (AMD EPYC).", "single points on a crystal, up to PBE0, in VASP (212 atoms): 2,589 s on 32 vCPUs (AMD EPYC).", "rev-vdW-DF2 single point on a molecule in its crystal's shape, in VASP (53 atoms): 238 s on 16 vCPUs (AMD EPYC).", "a search of a molecule's shapes, with the learned potential OrbMol-v2 (53 atoms): 241 s on 8 vCPUs (AMD EPYC).", "rev-vdW-DF2 relaxation of a molecule in VASP, 2 runs (53 atoms): 1,040 to 3,572 s each on 16 vCPUs (AMD EPYC, Intel Xeon).", "single points on a molecule, up to r²SCAN+rVV10, in VASP (53 atoms): 622 s on 16 vCPUs (Intel Xeon).", "single points on a molecule, up to PBE0, in VASP (53 atoms): 392 s on 16 vCPUs (AMD EPYC)."]}